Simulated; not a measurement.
{"formula": "NbH", "space_group": "Cccm", "property": "Seebeck coefficient against doping and temperature", "of": {"carriers": "holes"}, "method": {"name": "Boltzmann equation at a constant relaxation time, on r²SCAN's bands with spin–orbit coupling", "program": "The DFT code and BoltzTraP2 26.3.1", "known_error": "In our tests on six undoped semimetals at 300 K, it had the wrong sign in four, and missed the measured coefficients by 9 to 177 μV/K. In later tests with the DFT code on ScAs and WSi₂, whose bands overlap by over 1 eV, it had the right signs, and missed their small coefficients by up to 7 μV/K. Our only test on a doped crystal whose bands overlap by over 0.1 eV in r²SCAN was Cu₃SbSe₄, which is really a semiconductor, and there it missed measured coefficients by up to 340 μV/K."}, "notes": ["Each mass is that of one parabolic band with as many holes and the same conductivity or Seebeck coefficient. Those are of the holes alone, and count the undoped crystal's own among them.", "The values without an axis are for grains of all orientations side by side.", "While one sign of carrier conducts, the coefficient depends on how the relaxation time changes with energy, and not on its length. The second set of values has scattering in proportion to the density of states, which in doped crystals missed measurements by more, nearly always falling short, and sometimes had the wrong sign. Among undoped semimetals it had the measured sign in CoSi, NbP, NbAs, TaAs and ScAs, but on r²SCAN's bands not in Fe₂VAl.", "Doping only moves the Fermi level in the static crystal's bands, which is crude at 10²¹ per cm³. Phonon drag and polarons are left out, and whether the crystal can be so doped or so heated isn't calculated."], "caution": "Some of these results are doubtful; see the notes after them.", "structure": {"cell": {"a": 3.506, "b": 4.828, "c": 4.906}, "sites": [["Nb", "4e", 0.25, 0.25, 0], ["H", "4a", 0, 0, 0.25]], "relaxed_in": "r²SCAN", "starting_structure": "a calculated one from the Materials Cloud three-dimensional crystals database, as copied in the data set Massive Atomic Diversity"}, "values": {"seebeck_coefficient_microvolt_per_K": null}, "ground_state": {"method": "r²SCAN", "program": "dft", "energy_above_hull_meV_per_atom": 0, "magnetic_order": "none"}, "notes_on_the_results": {"notes": ["The interpolation misses further points by about 23 meV and puts a band edge 99 meV beyond every calculated level, which is more than our check allows. So the figures are only a guide, and aren't counted as this crystal's values.", "The undoped crystal's own electrons and holes change the coefficient by 10 μV/K or more up to 10²¹ per cm³ at 300 K, up to 10²¹ at 600 K and up to 10²¹ at 900 K, and the second set's often at heavier doping and lower temperature too. Those values, of which some even have their sign reversed, hang on the overlap, and on giving electrons and holes the same relaxation time. r²SCAN can close a real gap.", "The bands have an overlap of 3.20 eV, against an overlap of 3.08 eV without spin–orbit coupling. A narrow gap or an overlap can change much with the method, and these results with it.", "Within 0.3 eV of their top, the valence bands have maxima at a point near k = (0.11, 0.95, 0) (2 valleys). Here k is in the reciprocal axes of the conventional cell. Valleys with a barrier of under 15 meV between them count as one.", "BoltzTraP2 interpolated the bands from 695 k-points that symmetry leaves distinct, and misses further points in and around the overlap by about 23 meV.", "If the real crystal has a gap, even HSE06 may leave it too narrow or closed, since the structure was relaxed without one, which can move the bonds that set it.", "The undoped values hang on the overlap, and the coefficient above all on the assumption that electrons and holes have the same relaxation time. At 300, 600 and 900 K the two sets disagree even in its sign, so the bands alone don't settle it.", "No doping that was calculated gives the coefficient the carriers' own sign, so they have no power factor."]}, "run_times": {"this_property": ["r²SCAN+SOC single point with band energies, 3 runs (4 atoms, 1,152 k-points): from 8 s (bands at 180 k-points) to 13 s (bands at 261 k-points) on 16 vCPUs (AMD EPYC), summing to 29 s.", "BoltzTraP2, band interpolation and Boltzmann transport (4 atoms, 10 bands, 695 irreducible k-points): 18 s on 4 vCPUs (AMD EPYC).", "BoltzTraP2, band interpolation and search for valleys (4 atoms, 10 bands, 695 irreducible k-points): 10 s on 4 vCPUs (AMD EPYC).", "Together these used 9.6 vCPU-minutes."]}}